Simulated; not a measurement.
{"formula": "WN", "space_group": "Pnma", "property": "plasma frequency and Fermi velocity", "method": {"name": "r²SCAN", "program": "The DFT code and BoltzTraP2 26.3.1", "known_error": "In our tests on 28 metals, its plasma frequencies missed the measured ones by 13% in the median and were mostly too high, most of all in the magnets Fe and FeSn, at 1.7 and 2.6 times the measured."}, "notes": ["BoltzTraP2 interpolated the bands from 1008 irreducible k-points. The sums over the Fermi surface are at 300 K, without spin–orbit coupling. The plasma frequency is Drude's, unscreened. All electrons are taken to have one mean free path λ, which isn't calculated. Correlations that make electrons heavier are left out."], "values": {"plasma_frequency_eV": 6.06, "rms_fermi_velocity_1e5_m_per_s": 6.4, "resistivity_times_mean_free_path_1e-16_ohm_m2": 9.5, "lowest_plasma_frequency_eV": 4.06, "highest_plasma_frequency_eV": 7.85, "resistivity_times_mean_free_path_along_best_axis_1e-16_ohm_m2": 5.71, "resistivity_times_mean_free_path_along_worst_axis_1e-16_ohm_m2": 19.3}, "structure": {"cell": {"a": 5.71, "b": 2.851, "c": 4.993}, "sites": [["W", "4c", -0.0026, 0.25, 0.2249], ["N", "4c", 0.2693, 0.25, 0.9176]], "relaxed_in": "r²SCAN", "starting_structure": "a calculated one from the Open Quantum Materials Database"}, "ground_state": {"method": "r²SCAN", "program": "dft", "energy_above_hull_meV_per_atom": 215, "magnetic_order": "none"}, "notes_on_the_results": {"notes": ["The plasma frequency is 7.85 eV along b, 5.67 along c and 4.06 along a, with a root mean square of 6.06. On their own k-mesh, these sums have 0.35 states per eV and atom at the Fermi level.", "The resistivity times λ is 5.71 × 10⁻¹⁶ Ω m² along b, 11.2 along c and 19.3 along a, with a harmonic mean of 9.50.", "The remaining notes are on the crystal's structure and ground state.", "The crystal lies 215 meV per atom above another structure of this formula, one from OQMD in space group Pm-3m."]}, "run_times": {"this_property": ["r²SCAN single point with band energies (8 atoms, 540 k-points, bands at 164 k-points): 14 s on 4 vCPUs (Intel Xeon).", "r²SCAN single point with band energies, 4 runs (8 atoms, 540 k-points): from 7 s (bands at 320 k-points) to 14 s (bands at 1,008 k-points) on 16 vCPUs (Intel Xeon), summing to 41 s.", "BoltzTraP2, band interpolation and Boltzmann transport, 3 runs (8 atoms, 4 bands): from 11 s (164 irreducible k-points) to 15 s (1,008 irreducible k-points) on 4 vCPUs (Intel Xeon), summing to 39 s.", "Together these used 14 vCPU-minutes."]}}